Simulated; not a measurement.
{"formula": "K2BiAlTe4", "space_group": "I-42m", "property": "relaxed structure and formation energy", "method": {"name": "r²SCAN+rVV10", "program": "dft"}, "notes": ["A learned potential took the relaxation's first steps, and DFT finished it. No distortion of lower symmetry was looked for, except any that an order of spins or orbitals brings, so the crystal may be unstable against one.", "The values with spin–orbit coupling rest on a further run, with no atom moved. All the others leave it out. In our tests on four compounds of Pb, formation energies lay 0.12 eV per atom below measured enthalpies on average without the coupling, and 0.03 below with it.", "The hull is built from a list of measured and predicted phases of these elements, in the same method. Most of those were relaxed by a learned potential and then loosely by DFT, which in a few left the potential's cell as it was.", "Without spin–orbit coupling, which lowers free atoms of Tl, Pb, Bi and Po, the cohesive energy is too high.", "The formation energy is relative to bcc K, rhombohedral Bi, fcc Al and trigonal Te.", "Our list of phases has no other structure of this formula, so none was compared.", "Without spin–orbit coupling, the gap in r²SCAN+rVV10 of a compound of Pb, Bi or Po can be far wider than the real one, as it is in PbTe and Bi₂Te₃.", "With spin–orbit coupling a gap in r²SCAN+rVV10 is usually too narrow, so it needn't be nearer the real one than the gap without."], "values": {"formation_energy_eV_per_atom": -0.781, "energy_above_hull_meV_per_atom": 60, "cohesive_energy_eV_per_atom": 3.05, "band_gap_eV": 0.95, "gap_is_direct": false, "least_direct_gap_eV": 1.63, "density_g_per_cm3": 4.97, "volume_Å3_per_atom": 34.45, "magnetic_order": "none", "formation_energy_with_spin_orbit_eV_per_atom": -0.755, "band_gap_with_spin_orbit_eV": 0.55, "least_direct_gap_with_spin_orbit_eV": 1.24, "dimensions_of_bonding": 3, "is_polar": false, "nearest_neighbours_Å": {"Al–Te": 2.66, "Bi–Te": 3.03, "K–Te": 3.54}, "neighbours": {"K": "8 Te (4 at 3.54 and 4 at 3.83 Å) and 2 K at 3.76 Å", "Bi": "4 Te at 3.03 Å [BiTe₄, with angles of 89 and 121°]", "Al": "4 Te at 2.66 Å [AlTe₄ tetrahedron]", "Te": "1 Al at 2.66 Å, 1 Bi at 3.03 Å (Al–Te–Bi 82°) and 4 K (2 at 3.54 and 2 at 3.83 Å)"}, "shortest_distances_of_other_pairs_Å": {"Bi–Al": 3.76}, "lowest_mixture_of_other_formulas": [{"formula": "KAlTe2", "space_group": "I4/mcm", "share_of_atoms": 0.5, "formation_energy_eV_per_atom": -0.953, "structure_is_from": "the Materials Project"}, {"formula": "KBiTe2", "space_group": "R-3m", "share_of_atoms": 0.5, "formation_energy_eV_per_atom": -0.729, "structure_is_by_analogy": true}], "energy_above_that_mixture_meV_per_atom": 60}, "structure": {"cell": {"a": 8.567, "c": 7.511}, "sites": [["K", "4c", 0, 0.5, 0], ["Bi", "2a", 0, 0, 0], ["Al", "2b", 0, 0, 0.5], ["Te", "8i", 0.1752, 0.1752, 0.2873]], "relaxed_in": "r²SCAN+rVV10", "before_relaxation": {"source": "a calculated one from the Alexandria database", "space_group": "I-42m", "cell": {"a": 8.772, "c": 7.593}, "sites": [["K", "4c", 0, 0.5, 0], ["Bi", "2a", 0, 0, 0], ["Al", "2b", 0, 0, 0.5], ["Te", "8i", 0.1722, 0.1722, 0.2874]]}}, "notes_on_the_results": {"notes": ["Through its 4 Te, Bi shares edges with 2 Al. Through its 4 Te, Al shares edges with 2 Bi. That count leaves out K.", "No moments survive from a start with parallel spins.", "The band gap is indirect, from a point near k = (0.01, 0.01, 0.19) to the zone-boundary point k = (0.5, 0, 0.5). The least direct gap lies at the zone-boundary point k = (0.5, 0, 0.5). Here k is in the reciprocal axes of the conventional cell."], "on_the_method": {"known_error": "On compounds with a large volume per atom in our tests, it missed measured formation enthalpies by 0.06 eV per atom and volumes by 1.7% on average. Its competing phases and elements may have used any of our builds. Put on one zero, their energies agreed within 0.13 meV per atom in nine of ten, but about one magnetic run in fifty ended in another state."}}, "run_times": {"relaxation_and_ground_state": ["The learned potential PET-MAD, first guess at the structure, which DFT may not use (8 atoms): 14 s on 4 vCPUs (AMD EPYC).", "r²SCAN+rVV10 single point, 3 runs (8 atoms): from 5 s (3×3×3 k-mesh) to 13 s (32 k-points, spin-polarised) on 4 vCPUs (Intel Xeon), summing to 30 s.", "r²SCAN+rVV10 relaxation (8 atoms, 32 k-points, 6 steps): 29 s on 4 vCPUs (Intel Xeon).", "r²SCAN+rVV10 single point with band energies, 3 runs (8 atoms, 32 k-points): from 12 s (bands at 17 k-points) to 18 s (bands at 45 k-points) on 4 vCPUs (Intel Xeon), summing to 45 s.", "r²SCAN+rVV10+SOC single point with band energies, 2 runs (8 atoms, 3×3×3 k-mesh): 15 s (bands at 11 k-points) and 18 s (with a search for the band edges over many further k-points) on 16 vCPUs (Intel Xeon).", "Together these used 17 vCPU-minutes."]}}